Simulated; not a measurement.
{"formula": "La2Zn2O5", "space_group": "Pnma", "property": "point defect", "of": {"defect": "La on Zn's site", "site": ["Zn", "4c", 0.0439, 0.25, 0.9487]}, "method": {"name": "HSE06 supercell at one k-point, with the atoms held where r²SCAN left them after a search in PBEsol, and corrected for its size", "program": "VASP 6.6.1, with our DFT code for the band gap and the permittivities, and pydefect 0.10.1 for the correction"}, "notes": ["Only the nearest neighbours are listed, so longer bonds may be left out.", "The remaining notes are on the crystal's structure and ground state.", "The gap of an oxide of Zn, Cd, In or tetravalent Sn in r²SCAN is often half the real one."], "caution": "Some of these results are doubtful; see the notes after them.", "structure": {"cell": {"a": 5.545, "b": 15.868, "c": 5.682}, "sites": [["La", "8d", 0.0288, 0.1133, 0.4882], ["Zn", "4a", 0, 0, 0], ["Zn", "4c", 0.0439, 0.25, 0.9487], ["O", "4c", 0.399, 0.25, 0.8775], ["O", "8d", 0.0353, 0.6415, 0.9189], ["O", "8d", 0.2143, 0.5174, 0.2878]], "relaxed_in": "r²SCAN", "starting_structure": "a calculated one from the Alexandria database"}, "values": {"host_band_gap_eV": 3.4, "stable_charges": [1, 0], "transition_levels": [{"charges": "+1/0", "above_valence_band_eV": 3.0, "below_conduction_band_eV": 0.39}]}, "ground_state": {"method": "r²SCAN", "program": "our DFT code", "energy_above_hull_meV_per_atom": 52, "magnetic_order": "none"}, "notes_on_the_results": {"notes": ["Charges from +1 to −1 were calculated, in a supercell of 144 atoms whose images lie 11.4 Å apart. There, at one mean-value k-point, away from Γ, VASP relaxed 13 defect structures with PBEsol, and then, with r²SCAN, the best at each charge that the defect held. A relaxation stops, often at its first step in the second functional, once it is predicted to gain under 4 meV more in the first or 8 meV in the second, and that gain is counted. One that runs out of steps may have up to 50 meV left. The size correction (after Kumagai and Oba) uses a static permittivity of 23 to 27 by axis. Of two sites it is on the one that is lowest at a charge of +1, by 0.09 eV in PBEsol. Its other charges were started only there, and on another site its levels may differ.", "VASP then ran HSE06 on three of the defect's structures and on the perfect cell, with the atoms held. Those are the states that were stable in r²SCAN or might become so, with any other spin that lay lowest in PBEsol but that neither of the two could hold, and the hybrid hasn't tested any other charge. The valence-band top is the perfect cell's highest level, moved by r²SCAN's step from its k-point to the true top, and the gap of 3.4 eV is HSE06's by our DFT code.", "As the Fermi level rises through the gap, the defect's charge goes from +1 to 0. (+1/0) lies 3.00 eV above the valence-band top and 0.39 eV below the conduction-band bottom. No negative state was found to be stable in the gap (though −1 misses by under 0.01 eV).", "Counting from the valence-band top, the study from r²SCAN's energies, in the same gap, has (+1/0) at 2.80 eV; (0/−1) unsettled at 3.39 eV. That study's energy at a charge of 0 isn't plain r²SCAN's, whose self-interaction tends to spread a carrier. The trapped electron's energy is taken from its orbital, as calculated in the same structure without that carrier. Not all of that study's levels are settled.", "At a charge of +1, it has 4 O at 2.21 to 2.47 Å, where Zn had 4 O at 1.93 to 2.02 Å, and lies 0.6 Å off the site. At a charge of 0, with one unpaired electron and 44% of the atoms' spin on one Zn and one O, it has 5 O at 2.20 to 2.41 Å, where Zn had 4 O at 1.93 to 2.02 Å, and one O atom has moved 1.1 Å towards the defect's site.", "With self-interaction taken out, the study in r²SCAN traps an electron 0.60 eV from the conduction-band bottom, at a charge of 0. Methods can differ by half an eV or more on such a carrier, even on one structure.", "Where La has a partly filled d or f shell, its levels are less sure, since its structures and spins come from semilocal functionals, and a hybrid too can misplace such a shell. At a charge of −1 the extra electrons spread widely from each of the search's usual starting structures that settled in PBEsol, whose conduction band lies too low. So four distorted starting structures were relaxed again at a k-point where that band lies 0.60 eV higher. The lowest structure that kept those electrons localised was relaxed in r²SCAN at the usual k-point, and kept them there too.", "HSE06 often makes so wide a gap too narrow, by a few tenths of an eV or, in the widest, by over 2 eV, so levels may lie further from one edge or both than is given, and one just inside the true gap may be missed."], "on_the_method": {"known_error": "This sort of defect wasn't checked systematically, but donors' levels deeper than 0.1 eV were 0.3 eV from measured ones on average, and anion vacancies' 0.5 eV."}}, "run_times": {"this_property": ["Our DFT code, r²SCAN single point (36 atoms, 18 k-points): 64 s on 4 vCPUs (AMD EPYC 7R43).", "Our DFT code, HSE06 single point (36 atoms, 18 k-points): 6.5 min on 16 vCPUs (AMD EPYC).", "Our DFT code, r²SCAN single point with band energies (36 atoms, 36 k-points, bands at 4 k-points): 33 s on 4 vCPUs (Intel Xeon 6975P-C).", "Our DFT code, r²SCAN DFPT Γ-point phonons, permittivity and Born charges with their ground state (36 atoms, 32 k-points, further k-points of its own for the field's response): 10 s on one H100 GPU.", "pydefect, finite-size charge corrections, 23 runs: 2 to 15 s each on 4 vCPUs, summing to 1.7 min.", "Its runs, timed or not, include those on the perfect crystal, and the semilocal search for the defect's structures."]}}